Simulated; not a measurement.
{"material": "amorphous Zr₃₆Hf₂₆Nb₂₃Al₁₅ oxide", "nominal_atomic_percent": {"Al": 4.93, "Hf": 8.55, "Nb": 7.57, "O": 67.11, "Zr": 11.84}, "how_its_cells_were_made": "The learned potential PET-MAD-S 1.6 cooled 6 melts of about 99 atoms (starting temperature 4200 to 4500 K) at 93 to 99 K/ps, with its pressure corrected to DFT's, to 45% of their starting temperature, and then to 300 K in a few ps. VASP, in r²SCAN+rVV10 without spin, then relaxed each glass's atoms and volume at 0 K. Springs kept the hot anions from pairing. So fast a quench leaves more disorder than a real glass has, and the composition may really crystallise or unmix.", "cell": "Number 3 of 6. One cell's values scatter about the glass's.", "atoms_in_the_cell": {"Al": 6, "Hf": 8, "Nb": 8, "O": 67, "Zr": 11}, "structure": {"method": "A learned potential's quench, last relaxed in r²SCAN+rVV10 by our DFT code.", "cubic_cell_side_angstrom": 10.703, "positions_angstrom": {"Al": [[0.49, 1.88, 4.37], [0.31, 4.99, 8.67], [4.43, 7.06, 0.7], [2.26, 2.36, 1.96], [7.4, 1.34, 5.72], [0.04, 2.86, 7.1]], "Hf": [[1.52, 10.27, 6.34], [7.35, 8.49, 10.49], [0.33, 7.35, 6.2], [8.83, 6.59, 3.15], [6.77, 5.13, 1.08], [2.07, 0.75, 9.6], [2.65, 8.29, 3.59], [1.27, 6.41, 1.04]], "Nb": [[4.14, 4.41, 2.85], [5.9, 0.51, 9.02], [6.55, 1.87, 2.7], [9.58, 4.05, 0.89], [0.32, 9.42, 0.85], [8.87, 10.38, 3.81], [4.23, 8.6, 6.7], [3.9, 1.21, 4.77]], "O": [[2.86, 6.64, 10.54], [3.33, 10.2, 3.25], [0.85, 1.26, 7.69], [1.65, 5.74, 5.8], [7.32, 3.13, 6.0], [8.14, 4.42, 10.41], [4.23, 0.41, 9.93], [10.29, 0.01, 2.13], [7.89, 10.18, 5.59], [9.19, 1.78, 6.9], [7.44, 6.18, 4.39], [0.26, 3.3, 5.38], [5.39, 8.52, 0.28], [7.83, 2.38, 1.41], [0.38, 7.74, 10.47], [9.06, 7.3, 6.6], [0.06, 0.15, 10.04], [10.28, 2.41, 0.7], [8.58, 1.59, 9.44], [3.05, 4.3, 4.4], [2.32, 6.1, 2.85], [0.9, 8.18, 2.19], [0.73, 6.62, 8.17], [2.95, 3.91, 1.32], [0.27, 4.97, 10.46], [8.9, 8.56, 3.53], [7.67, 0.04, 2.32], [5.51, 9.77, 7.82], [5.01, 5.97, 2.12], [3.67, 10.33, 5.95], [8.12, 1.64, 4.04], [0.92, 2.87, 2.98], [5.36, 0.76, 1.86], [6.96, 4.93, 7.63], [8.27, 9.58, 8.63], [7.68, 6.99, 1.25], [10.34, 0.41, 4.76], [6.91, 10.6, 10.48], [2.46, 10.03, 8.24], [3.62, 2.25, 3.14], [1.4, 3.92, 7.76], [2.32, 0.91, 1.03], [5.48, 3.49, 1.39], [5.81, 1.1, 4.61], [1.12, 8.8, 4.86], [3.9, 2.49, 6.12], [9.13, 9.28, 0.48], [4.02, 7.91, 4.95], [8.28, 4.64, 2.33], [3.59, 8.18, 1.82], [2.26, 8.19, 6.87], [3.97, 4.67, 8.48], [5.37, 5.7, 10.35], [5.74, 3.8, 3.81], [4.02, 7.59, 8.42], [6.79, 1.23, 7.44], [10.55, 5.38, 2.17], [9.67, 3.99, 8.07], [7.09, 7.36, 8.91], [10.34, 6.33, 4.49], [4.74, 5.39, 6.25], [5.92, 7.56, 6.62], [2.19, 9.46, 10.66], [5.86, 2.56, 9.33], [10.63, 9.38, 7.21], [1.93, 1.14, 5.02], [2.71, 2.59, 9.63]], "Zr": [[7.77, 3.08, 8.1], [1.01, 4.89, 4.06], [6.52, 4.85, 5.51], [7.67, 8.51, 7.04], [2.06, 8.03, 9.01], [9.66, 0.27, 8.2], [4.27, 3.58, 10.13], [3.05, 4.32, 6.6], [3.95, 10.11, 1.24], [8.82, 0.77, 0.62], [5.5, 6.14, 8.25]]}}, "density": {"method": "The volume that VASP's r²SCAN+rVV10 gave after the learned potential's quench.", "known_error": "It was 4% from the measured density (root mean square) in 45 oxide glasses and dense films.", "g_per_cm3": 5.97}, "thermal_conductivity": {"method": "Calculated by the harmonic theory of Allen and Feldman, in r²SCAN+rVV10 without spin, by our plane-wave PAW DFT code. That relaxed the cell's atoms again at its volume, to 0.003 eV/Å, and found its force constants by perturbation theory, at 500 eV and Γ. They were interpolated to 4×4×4 wavevectors, with the long-ranged forces of the Born charges. A mode's diffusivity sums its couplings to the others by the heat flux, and we gave that sum's delta function a Gaussian's standard deviation of 1.2 meV, which is four spacings of the lower half of the modes. The modes have Bose–Einstein statistics, and the structure is frozen at every temperature. Anharmonicity, the long free paths of sound waves, any electrons' heat and a film's interfaces are left out.", "known_error": "It usually reads low, and it failed its check on films. For about 55 bulk oxide glasses at room temperature, it gave a median 0.8 of the measured value, and 0.65 to 1.1 for eight in ten. About a quarter of those were measured as diffusivities, which we multiplied by our own heat capacities. For 19 oxide and nitride films the median was 0.8 too, but that range was 0.5 to 1.6, and it predicted the changes between one laboratory's films no better than assuming none. In–Zn and In–Ga–Zn oxides read 0.45 to 0.75, and no oxide of Hf or Zr could be checked. Other temperatures are nearly unchecked, and the cold values can be much lower still, as Si₃N₄'s was at 100 K.", "cautions": ["Some of these results are doubtful; see the notes after them."], "at_300_k_w_per_m_k": 0.951, "along_x_y_and_z_at_300_k_w_per_m_k": [0.937, 0.953, 0.962], "by_temperature_w_per_m_k": {"100 K": 0.43, "150 K": 0.619, "200 K": 0.764, "250 K": 0.872, "300 K": 0.951, "400 K": 1.05, "500 K": 1.11, "600 K": 1.14}, "notes_on_the_results": {"cautions": ["In this cell, some interpolated modes away from Γ are imaginary, and are left out."]}}, "dielectric_response": {"method": "Perturbation theory in r²SCAN+rVV10 by our DFT code, on a shifted 2×2×2 mesh, with the ions' part from the harmonic modes at Γ. One soft mode can dominate that part in a cell.", "known_error": "These weren't themselves checked against measurements. In 356 oxide cells both constants were a median 2% above those of a method in VASP, whose static constant erred by about 25% against measured oxides. That one was 1.6 to 1.8 times too high for five of nine films with much La or Zr, and only 0.4 to 0.6 of the four highest measured constants, those of Nb₂O₅, SrTa₂O₆, LaLuO₃ and a bismuth borate.", "electronic_dielectric_constant": 4.47, "static_dielectric_constant": 21.2, "mean_born_charges_e": {"Al": 3.14, "Hf": 5.08, "Nb": 5.9, "O": -2.43, "Zr": 5.13}}, "run_times": ["r²SCAN+rVV10 relaxation, perturbation theory with a field and Allen–Feldman sums in our DFT code (100 atoms): 613 s on 16 vCPUs (AMD EPYC)."]}